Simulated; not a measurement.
{"formula": "Cs3BiCl6", "space_group": "C2/c", "property": "orbital make-up of the electronic states", "method": {"name": "r²SCAN+rVV10, with Löwdin's projections of the states", "program": "our DFT code", "known_error": "In our tests on 61 crystals, our DFT code and VASP agreed within 0.05 eV on a centre and 1 point on a share nine times in ten, but another choice of orbitals often changes a share by 10 to 60% of itself, and typically moves a centre by 0.1 eV, or by 0.3 for an early metal's d and 0.7 for a metal's p."}, "notes": ["Our DFT code projects the states on free atoms' orbitals, made orthogonal by Löwdin's method, and our own script averages over energy, so counts and shares are approximate.", "A shell's centre is the mean energy of the middle 80% of its filled states, over all its element's atoms, and its marks are the means around their 10% and 90% points. Its count includes its share of the bonds, so a formally empty shell has one too.", "Energies are from the valence-band top, and states are counted down to −17 eV. A shell may have gaps between its marks, so its centre is a mean and needn't be a level. Weight in a distant band can pull a mark far out, and the centre too.", "The shares of the highest filled and the lowest empty state are means over any states that are degenerate with them. Those within 0.3 eV can differ, since a flatter band nearby can outweigh that state.", "The rest of the states lies in shells that aren't named, such as most elements' outer s, or in no orbital, as between the atoms. Most metals' empty p shells aren't projected on, so their neighbours' counts and shares take in part of that weight.", "The empty d shell of Cs isn't projected on, so the other atoms' shares take in part of that weight.", "These states are calculated without spin–orbit coupling, which would split Bi 6p and Cs 5p.", "The remaining notes are on the crystal's structure and ground state.", "Without spin–orbit coupling, the gap in r²SCAN+rVV10 of a compound of Pb, Bi or Po can be far wider than the real one, as it is in PbTe and Bi₂Te₃.", "With spin–orbit coupling a gap in r²SCAN+rVV10 is usually too narrow, so it needn't be nearer the real one than the gap without."], "caution": "The crystal's structure or ground state is in some doubt; see the notes after the results.", "values": {"filled_shells": {"Cs 5p": {"electrons_per_atom": 6.0, "centre_eV": -6.56, "lower_mark_eV": -6.7, "upper_mark_eV": -6.3}, "Bi 6s": {"electrons_per_atom": 2.0, "centre_eV": -8.73, "lower_mark_eV": -12.8, "upper_mark_eV": -1.1}, "Bi 6p": {"electrons_per_atom": 1.8, "centre_eV": null, "lower_mark_eV": null, "upper_mark_eV": -3.0}, "Cl 3p": {"electrons_per_atom": 5.6, "centre_eV": -1.53, "lower_mark_eV": -3.0, "upper_mark_eV": -0.8}}, "shares_within_0.3_eV_of_the_valence_band_top_percent": {"Cl 3p": 83, "Bi 6s": 15, "the rest": 2}, "shares_within_0.3_eV_of_the_conduction_band_bottom_percent": {"Bi 6p": 62, "Cl 3p": 23, "the rest": 15}, "shares_of_the_highest_filled_state_percent": {"Cl 3p": 83, "Bi 6s": 15, "the rest": 2}, "shares_of_the_lowest_empty_state_percent": {"Bi 6p": 61, "Cl 3p": 20, "the rest": 19}}, "structure": {"cell": {"a": 27.049, "b": 8.132, "c": 12.932, "beta": 99.4}, "sites": [["Cs", "8f", 0.0504, 0.2429, 0.9309], ["Cs", "8f", 0.1551, 0.1837, 0.6456], ["Cs", "8f", 0.1596, 0.3175, 0.2966], ["Bi", "4c", 0.25, 0.25, 0], ["Bi", "4e", 0, 0.2836, 0.25], ["Cl", "8f", 0.0567, 0.0459, 0.1804], ["Cl", "8f", 0.0587, 0.2734, 0.4393], ["Cl", "8f", 0.0572, 0.4683, 0.6891], ["Cl", "8f", 0.1728, 0.0488, 0.9186], ["Cl", "8f", 0.1746, 0.4539, 0.033], ["Cl", "8f", 0.2498, 0.11, 0.1913]], "relaxed_in": "r²SCAN+rVV10", "starting_structure": "a measured one from the Crystallography Open Database"}, "ground_state": {"method": "r²SCAN+rVV10", "program": "our DFT code", "energy_above_hull_meV_per_atom": 0, "magnetic_order": "none"}, "notes_on_the_results": {"notes": ["Part of Bi 6p lies far down, among the s bands, which pull its lower mark down to −13.9 eV, and can pull its centre too, which comes out at −4.50 eV, so neither is given as a value.", "The highest energy at which Cs 5p holds most of the states is −6.36 eV, and the next band begins 3.00 eV above that.", "The remaining notes are on the crystal's structure and ground state.", "The ground state's band edges weren't searched for again with spin–orbit coupling, so its gap with that may be too wide."]}, "run_times": {"this_property": ["Our DFT code, r²SCAN+rVV10 single point with density of states (40 atoms, 48 k-points, 245-point k-mesh for the density of states): 6.1 min on 16 vCPUs (AMD EPYC)."]}}